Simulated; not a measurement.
{"material": "amorphous Hf₀.₆Y₀.₄O₁.₈ on GaN", "family": "amorphous insulators on GaN and silicon carbide", "design": {"channel": "GaN", "host": "Hf", "guest": "Y", "share": 0.4, "nitrogen": 0}, "what": "one periodic stack of amorphous Hf₀.₆Y₀.₄O₁.₈ and GaN(0001), with two interfaces", "formula": "Ga120Hf21Y14H18N120O72", "method": "Quenched from the melt with the learned potential PET-MAD, and partly relaxed in r²SCAN with the channel's inner planes held. The barriers use this stack's line-up, HSE06 edges for the channel, and dielectric-dependent PBE0 edges for the vibrating glass. The channel is two mirrored halves, whose backs are capped with hydrogen and face each other across a gap.", "check_against_measurements": {"summary": "Barriers for holes were compared with 18 photoemission values from three groups, mostly of simple oxides on GaN. A change of insulator within one group's values was 0.63 eV off, against 1.03 eV for predicting no change, but among the metal oxides alone it was hardly better than predicting no change. Barriers for electrons failed the same check (1.6 eV off, no better than no change), and oxynitrides, the interface's own dipole and the other properties are unchecked.", "properties": {"barrier for holes": {"bar": "missed, with an error in a change of 0.63 eV, where 0.5 was allowed and predicting no change gives 1.03", "least_change_taken_as_resolved": "0.65 eV"}}, "failed": {"barrier for electrons": "an error in a change of 1.63 eV, against a bar of 0.50 and 1.60 for predicting no change"}}, "known_limit": "Against 12 measured cases on GaN and SiC, ten of this method's conduction edges were within about 0.8 eV, as often high as low. MgO's was about 3 eV too low, and that of an oxide of Al and Ti 1.5 eV too high. So a change in the barrier for electrons between insulators was no better than predicting none.", "caveats": ["By our own rule, a cell is partly crystallised if its cations' strongest Bragg peak is over half a perfect crystal's. Glassy ones have 0.15 to 0.4 of it, and some lie between.", "The hybrid's gaps of these glasses can miss those of real films by about 2 eV either way. Silica's is 9.9 eV against a measured 8.9 (Afanas'ev and Stesmans, 2000), and MgO's barriers on GaN are 2.3 eV for holes and 0.1 for electrons, against a measured 1.2 and 2.8 (Supardan and colleagues, 2019)."], "against_photoemission": "This very pair wasn't compared. In the check's HfO₂ on GaN, the barrier for holes is 0.31 eV above the median of 2 series of measurements (whose values span 1.3 eV). This design may miss by another amount.", "quench_ps": 13.8, "partly_crystallised": false, "strongest_bragg_peak_of_the_cations": 0.275, "barriers_ev": {"electrons": 1.782, "holes": 1.298}, "r2scan_gap_at_one_k_point_ev": 2.39, "largest_force_left_ev_angstrom": 0.062, "structure_from_learned_potential": {"lattice_angstrom": [[9.567, 5.524, 0.0], [-9.567, 5.524, 0.0], [0.0, 0.0, 44.759]], "sites_fractional": [["Ga", 0.9984, 0.5002, 0.6252], ["Ga", 0.165, 0.8351, 0.6257], ["Ga", 0.9979, 0.9983, 0.6279], ["Ga", 0.1627, 0.3345, 0.6256], ["Ga", 0.3305, 0.6666, 0.6288], ["Ga", 0.3325, 0.1654, 0.6259], ["Ga", 0.4941, 0.5004, 0.6256], ["Ga", 0.6627, 0.8296, 0.6281], ["Ga", 0.497, 0.9976, 0.6276], ["Ga", 0.661, 0.3284, 0.6284], ["Ga", 0.8199, 0.6518, 0.6253], ["Ga", 0.8303, 0.1672, 0.627], ["N", 0.1659, 0.668, 0.6124], ["N", 0.333, 0.9991, 0.612], ["N", 0.1644, 0.1657, 0.6128], ["N", 0.3279, 0.5017, 0.6124], ["N", 0.4978, 0.8321, 0.6136], ["N", 0.4982, 0.3329, 0.6125], ["N", 0.6612, 0.6661, 0.6114], ["N", 0.83, 0.9988, 0.6139], ["N", 0.6616, 0.1634, 0.6131], ["N", 0.8277, 0.4904, 0.612], ["N", 0.9921, 0.8266, 0.6135], ["N", 0.9956, 0.3318, 0.6116], ["Ga", 0.1674, 0.6669, 0.5689], ["Ga", 0.3338, 0.9999, 0.5686], ["Ga", 0.1663, 0.1663, 0.569], ["Ga", 0.3328, 0.5008, 0.5689], ["Ga", 0.4997, 0.833, 0.5695], ["Ga", 0.5003, 0.3333, 0.569], ["Ga", 0.6659, 0.6671, 0.5684], ["Ga", 0.8327, 0.9998, 0.5696], ["Ga", 0.6659, 0.1665, 0.5693], ["Ga", 0.8323, 0.4982, 0.5686], ["Ga", 0.9989, 0.8325, 0.5692], ["Ga", 0.9992, 0.3329, 0.5685], ["N", 0.0, 0.5, 0.5545], ["N", 0.1667, 0.8333, 0.5545], ["N", 0.0, 0.0, 0.5545], ["N", 0.1667, 0.3333, 0.5545], ["N", 0.3333, 0.6667, 0.5545], ["N", 0.3333, 0.1667, 0.5545], ["N", 0.5, 0.5, 0.5545], ["N", 0.6667, 0.8333, 0.5545], ["N", 0.5, 0.0, 0.5545], ["N", 0.6667, 0.3333, 0.5545], ["N", 0.8333, 0.6667, 0.5545], ["N", 0.8333, 0.1667, 0.5545], ["Ga", 0.0, 0.5, 0.5108], ["Ga", 0.1667, 0.8333, 0.5108], ["Ga", 0.0, 0.0, 0.5108], ["Ga", 0.1667, 0.3333, 0.5108], ["Ga", 0.3333, 0.6667, 0.5108], ["Ga", 0.3333, 0.1667, 0.5108], ["Ga", 0.5, 0.5, 0.5108], ["Ga", 0.6667, 0.8333, 0.5108], ["Ga", 0.5, 0.0, 0.5108], ["Ga", 0.6667, 0.3333, 0.5108], ["Ga", 0.8333, 0.6667, 0.5108], ["Ga", 0.8333, 0.1667, 0.5108], ["N", 0.1667, 0.6667, 0.4965], ["N", 0.3333, 1.0, 0.4965], ["N", 0.1667, 0.1667, 0.4965], ["N", 0.3333, 0.5, 0.4965], ["N", 0.5, 0.8333, 0.4965], ["N", 0.5, 0.3333, 0.4965], ["N", 0.6667, 0.6667, 0.4965], ["N", 0.8333, 1.0, 0.4965], ["N", 0.6667, 0.1667, 0.4965], ["N", 0.8333, 0.5, 0.4965], ["N", 0.0, 0.8333, 0.4965], ["N", 1.0, 0.3333, 0.4965], ["Ga", 0.1667, 0.6667, 0.4528], ["Ga", 0.3333, 1.0, 0.4528], ["Ga", 0.1667, 0.1667, 0.4528], ["Ga", 0.3333, 0.5, 0.4528], ["Ga", 0.5, 0.8333, 0.4528], ["Ga", 0.5, 0.3333, 0.4528], ["Ga", 0.6667, 0.6667, 0.4528], ["Ga", 0.8333, 1.0, 0.4528], ["Ga", 0.6667, 0.1667, 0.4528], ["Ga", 0.8333, 0.5, 0.4528], ["Ga", 0.0, 0.8333, 0.4528], ["Ga", 1.0, 0.3333, 0.4528], ["N", 0.0, 0.5, 0.4385], ["N", 0.1667, 0.8333, 0.4385], ["N", 0.0, 0.0, 0.4385], ["N", 0.1667, 0.3333, 0.4385], ["N", 0.3333, 0.6667, 0.4385], ["N", 0.3333, 0.1667, 0.4385], ["N", 0.5, 0.5, 0.4385], ["N", 0.6667, 0.8333, 0.4385], ["N", 0.5, 0.0, 0.4385], ["N", 0.6667, 0.3333, 0.4385], ["N", 0.8333, 0.6667, 0.4385], ["N", 0.8333, 0.1667, 0.4385], ["Ga", 0.0, 0.5, 0.3948], ["Ga", 0.1667, 0.8333, 0.3948], ["Ga", 0.0, 0.0, 0.3948], ["Ga", 0.1667, 0.3333, 0.3948], ["Ga", 0.3333, 0.6667, 0.3948], ["Ga", 0.3333, 0.1667, 0.3948], ["Ga", 0.5, 0.5, 0.3948], ["Ga", 0.6667, 0.8333, 0.3948], ["Ga", 0.5, 0.0, 0.3948], ["Ga", 0.6667, 0.3333, 0.3948], ["Ga", 0.8333, 0.6667, 0.3948], ["Ga", 0.8333, 0.1667, 0.3948], ["N", 0.1667, 0.6667, 0.3805], ["N", 0.3333, 1.0, 0.3805], ["N", 0.1667, 0.1667, 0.3805], ["N", 0.3333, 0.5, 0.3805], ["N", 0.5, 0.8333, 0.3805], ["N", 0.5, 0.3333, 0.3805], ["N", 0.6667, 0.6667, 0.3805], ["N", 0.8333, 1.0, 0.3805], ["N", 0.6667, 0.1667, 0.3805], ["N", 0.8333, 0.5, 0.3805], ["N", 0.0, 0.8333, 0.3805], ["N", 1.0, 0.3333, 0.3805], ["H", 0.3333, 1.0, 0.3577], ["H", 0.1667, 0.1667, 0.3577], ["H", 0.3333, 0.5, 0.3577], ["H", 0.5, 0.8333, 0.3577], ["H", 0.6667, 0.6667, 0.3577], ["H", 0.6667, 0.1667, 0.3577], ["H", 0.8333, 0.5, 0.3577], ["H", 0.0, 0.8333, 0.3577], ["H", 1.0, 0.3333, 0.3577], ["Ga", 0.0009, 0.4945, 0.0022], ["Ga", 0.1707, 0.831, 0.0003], ["Ga", 0.9989, 0.9949, 0.0008], ["Ga", 0.1662, 0.3275, 0.9973], ["Ga", 0.3329, 0.6608, 0.9996], ["Ga", 0.3316, 0.1612, 0.9996], ["Ga", 0.4992, 0.4951, 0.9999], ["Ga", 0.6642, 0.827, 0.0011], ["Ga", 0.5014, 0.9951, 0.9986], ["Ga", 0.6645, 0.328, 0.001], ["Ga", 0.8368, 0.6626, 0.9997], ["Ga", 0.8344, 0.161, 0.0015], ["N", 0.1671, 0.6631, 0.0151], ["N", 0.3364, 0.9979, 0.0137], ["N", 0.1656, 0.1628, 0.0138], ["N", 0.3314, 0.4917, 0.0137], ["N", 0.5002, 0.8299, 0.0145], ["N", 0.4973, 0.3278, 0.0144], ["N", 0.6687, 0.662, 0.014], ["N", 0.8318, 0.9934, 0.0149], ["N", 0.6673, 0.1619, 0.0146], ["N", 0.8324, 0.495, 0.0144], ["N", 0.0015, 0.8299, 0.0142], ["N", 0.0016, 0.3276, 0.0143], ["Ga", 0.1674, 0.6667, 0.0582], ["Ga", 0.3341, 0.0, 0.0576], ["Ga", 0.1669, 0.1671, 0.0575], ["Ga", 0.3327, 0.4985, 0.0574], ["Ga", 0.4999, 0.8332, 0.0578], ["Ga", 0.4993, 0.3326, 0.0579], ["Ga", 0.6669, 0.6659, 0.0578], ["Ga", 0.8331, 0.9989, 0.0583], ["Ga", 0.6664, 0.1656, 0.058], ["Ga", 0.8331, 0.4996, 0.0581], ["Ga", 0.0004, 0.8329, 0.0579], ["Ga", 0.0008, 0.3324, 0.058], ["N", 0.0, 0.5, 0.0723], ["N", 0.1667, 0.8333, 0.0723], ["N", 0.0, 0.0, 0.0723], ["N", 0.1667, 0.3333, 0.0723], ["N", 0.3333, 0.6667, 0.0723], ["N", 0.3333, 0.1667, 0.0723], ["N", 0.5, 0.5, 0.0723], ["N", 0.6667, 0.8333, 0.0723], ["N", 0.5, 0.0, 0.0723], ["N", 0.6667, 0.3333, 0.0723], ["N", 0.8333, 0.6667, 0.0723], ["N", 0.8333, 0.1667, 0.0723], ["Ga", 0.0, 0.5, 0.1161], ["Ga", 0.1667, 0.8333, 0.1161], ["Ga", 0.0, 0.0, 0.1161], ["Ga", 0.1667, 0.3333, 0.1161], ["Ga", 0.3333, 0.6667, 0.1161], ["Ga", 0.3333, 0.1667, 0.1161], ["Ga", 0.5, 0.5, 0.1161], ["Ga", 0.6667, 0.8333, 0.1161], ["Ga", 0.5, 0.0, 0.1161], ["Ga", 0.6667, 0.3333, 0.1161], ["Ga", 0.8333, 0.6667, 0.1161], ["Ga", 0.8333, 0.1667, 0.1161], ["N", 0.1667, 0.6667, 0.1304], ["N", 0.3333, 1.0, 0.1304], ["N", 0.1667, 0.1667, 0.1304], ["N", 0.3333, 0.5, 0.1304], ["N", 0.5, 0.8333, 0.1304], ["N", 0.5, 0.3333, 0.1304], ["N", 0.6667, 0.6667, 0.1304], ["N", 0.8333, 1.0, 0.1304], ["N", 0.6667, 0.1667, 0.1304], ["N", 0.8333, 0.5, 0.1304], ["N", 0.0, 0.8333, 0.1304], ["N", 1.0, 0.3333, 0.1304], ["Ga", 0.1667, 0.6667, 0.1741], ["Ga", 0.3333, 1.0, 0.1741], ["Ga", 0.1667, 0.1667, 0.1741], ["Ga", 0.3333, 0.5, 0.1741], ["Ga", 0.5, 0.8333, 0.1741], ["Ga", 0.5, 0.3333, 0.1741], ["Ga", 0.6667, 0.6667, 0.1741], ["Ga", 0.8333, 1.0, 0.1741], ["Ga", 0.6667, 0.1667, 0.1741], ["Ga", 0.8333, 0.5, 0.1741], ["Ga", 0.0, 0.8333, 0.1741], ["Ga", 1.0, 0.3333, 0.1741], ["N", 0.0, 0.5, 0.1884], ["N", 0.1667, 0.8333, 0.1884], ["N", 0.0, 0.0, 0.1884], ["N", 0.1667, 0.3333, 0.1884], ["N", 0.3333, 0.6667, 0.1884], ["N", 0.3333, 0.1667, 0.1884], ["N", 0.5, 0.5, 0.1884], ["N", 0.6667, 0.8333, 0.1884], ["N", 0.5, 0.0, 0.1884], ["N", 0.6667, 0.3333, 0.1884], ["N", 0.8333, 0.6667, 0.1884], ["N", 0.8333, 0.1667, 0.1884], ["Ga", 0.0, 0.5, 0.2321], ["Ga", 0.1667, 0.8333, 0.2321], ["Ga", 0.0, 0.0, 0.2321], ["Ga", 0.1667, 0.3333, 0.2321], ["Ga", 0.3333, 0.6667, 0.2321], ["Ga", 0.3333, 0.1667, 0.2321], ["Ga", 0.5, 0.5, 0.2321], ["Ga", 0.6667, 0.8333, 0.2321], ["Ga", 0.5, 0.0, 0.2321], ["Ga", 0.6667, 0.3333, 0.2321], ["Ga", 0.8333, 0.6667, 0.2321], ["Ga", 0.8333, 0.1667, 0.2321], ["N", 0.1667, 0.6667, 0.2464], ["N", 0.3333, 1.0, 0.2464], ["N", 0.1667, 0.1667, 0.2464], ["N", 0.3333, 0.5, 0.2464], ["N", 0.5, 0.8333, 0.2464], ["N", 0.5, 0.3333, 0.2464], ["N", 0.6667, 0.6667, 0.2464], ["N", 0.8333, 1.0, 0.2464], ["N", 0.6667, 0.1667, 0.2464], ["N", 0.8333, 0.5, 0.2464], ["N", 0.0, 0.8333, 0.2464], ["N", 1.0, 0.3333, 0.2464], ["H", 0.3333, 1.0, 0.2692], ["H", 0.1667, 0.1667, 0.2692], ["H", 0.3333, 0.5, 0.2692], ["H", 0.5, 0.8333, 0.2692], ["H", 0.6667, 0.6667, 0.2692], ["H", 0.6667, 0.1667, 0.2692], ["H", 0.8333, 0.5, 0.2692], ["H", 0.0, 0.8333, 0.2692], ["H", 1.0, 0.3333, 0.2692], ["O", 0.1657, 0.8775, 0.7838], ["O", 0.6658, 0.4995, 0.9083], ["O", 0.3147, 0.1597, 0.9579], ["O", 0.7127, 0.5764, 0.7223], ["Hf", 0.6653, 0.1634, 0.6984], ["Hf", 0.3014, 0.3939, 0.8672], ["O", 0.8533, 0.6604, 0.9573], ["Hf", 0.9869, 0.1662, 0.8643], ["Y", 0.5763, 0.0423, 0.8647], ["O", 0.5264, 0.0128, 0.8151], ["O", 0.2711, 0.4049, 0.7707], ["Hf", 0.9968, 0.3453, 0.6934], ["O", 0.6755, 0.8194, 0.9587], ["O", 0.5886, 0.2096, 0.9006], ["O", 0.6437, 0.3003, 0.9602], ["O", 0.0015, 0.9921, 0.6689], ["O", 0.0883, 0.818, 0.8407], ["O", 0.6961, 0.9024, 0.777], ["Y", 0.6435, 0.4846, 0.8186], ["O", 0.6307, 0.3067, 0.6706], ["Y", 0.2026, 0.6658, 0.8687], ["O", 0.5291, 0.4974, 0.9591], ["O", 0.8228, 0.4812, 0.7942], ["Y", 0.8415, 0.7931, 0.6889], ["O", 0.5823, 0.6683, 0.8117], ["O", 0.3341, 0.6931, 0.6703], ["O", 0.1883, 0.8505, 0.6672], ["O", 0.0086, 0.5266, 0.837], ["O", 0.7685, 0.6028, 0.6645], ["Y", 0.7854, 0.434, 0.8833], ["O", 0.8242, 0.3289, 0.7188], ["Hf", 0.0623, 0.3922, 0.9272], ["O", 0.1141, 0.9631, 0.9024], ["O", 0.0045, 0.4941, 0.9606], ["Hf", 0.5877, 0.6773, 0.8612], ["O", 0.5637, 0.4618, 0.7738], ["O", 0.3577, 0.5959, 0.8577], ["O", 0.1135, 0.519, 0.7199], ["O", 0.4903, 0.6868, 0.7313], ["O", 0.3262, 0.1458, 0.6672], ["Hf", 0.9606, 0.8236, 0.8751], ["Y", 0.8856, 0.5233, 0.7445], ["Y", 0.2686, 0.5887, 0.7575], ["O", 0.4953, 0.455, 0.8547], ["O", 0.7713, 0.6622, 0.8533], ["Y", 0.3969, 0.9886, 0.7744], ["O", 0.1461, 0.3096, 0.9554], ["O", 0.9646, 0.9838, 0.85], ["O", 0.691, 0.3283, 0.841], ["O", 0.4017, 0.3264, 0.7175], ["O", 0.0172, 0.7248, 0.7185], ["O", 0.3831, 0.8602, 0.8837], ["Hf", 0.5817, 0.4422, 0.6914], ["O", 0.3499, 0.1586, 0.7893], ["O", 0.0808, 0.5974, 0.7743], ["Y", 0.4507, 0.8034, 0.9271], ["O", 0.8908, 0.7188, 0.777], ["O", 0.8351, 0.1913, 0.8496], ["Hf", 0.8562, 0.3395, 0.8177], ["O", 0.3282, 0.8303, 0.718], ["Y", 0.1736, 0.1832, 0.6933], ["Hf", 0.8223, 0.9823, 0.9334], ["O", 0.1384, 0.3292, 0.6665], ["Hf", 0.0366, 0.8875, 0.7509], ["Y", 0.8689, 0.0829, 0.7551], ["Hf", 0.0148, 0.6757, 0.8049], ["Hf", 0.3373, 0.0106, 0.6959], ["O", 0.4953, 0.1192, 0.7258], ["O", 0.1133, 0.3745, 0.8829], ["Hf", 0.6781, 0.6508, 0.9338], ["O", 0.3803, 0.7774, 0.7847], ["O", 0.8592, 0.8743, 0.7333], ["Hf", 0.5571, 0.843, 0.8077], ["O", 0.6781, 0.0083, 0.9095], ["O", 0.6562, 0.8145, 0.6702], ["O", 0.5219, 0.9984, 0.9573], ["O", 0.2994, 0.2806, 0.9034], ["O", 0.9877, 0.1337, 0.9087], ["O", 0.8264, 0.2009, 0.6679], ["O", 0.99, 0.0015, 0.9592], ["Y", 0.6704, 0.6952, 0.7598], ["O", 0.1708, 0.2411, 0.8401], ["Y", 0.4909, 0.3159, 0.9293], ["Hf", 0.6818, 0.1708, 0.9358], ["O", 0.3432, 0.6601, 0.9602], ["Hf", 0.5109, 0.8155, 0.6988], ["Y", 0.1449, 0.0403, 0.8159], ["O", 0.1969, 0.0237, 0.7231], ["Hf", 0.0325, 0.6657, 0.9384], ["O", 0.8209, 0.8265, 0.9074], ["O", 0.1606, 0.5985, 0.9146], ["O", 0.1695, 0.8265, 0.9592], ["O", 0.5029, 0.0025, 0.6705], ["O", 0.6195, 0.8691, 0.8515], ["O", 0.9714, 0.6575, 0.8949], ["Hf", 0.3789, 0.3181, 0.7619], ["O", 0.0197, 0.5175, 0.6665], ["O", 0.0199, 0.2112, 0.7194], ["O", 0.83, 0.1453, 0.9596], ["O", 0.0358, 0.0394, 0.7765], ["Hf", 0.1548, 0.6842, 0.6927], ["O", 0.8663, 0.3313, 0.9136], ["O", 0.4745, 0.4906, 0.6659], ["Hf", 0.1537, 0.1157, 0.9302], ["O", 0.6667, 0.0001, 0.7176], ["O", 0.8662, 0.2412, 0.7831], ["O", 0.5407, 0.671, 0.9054]]}, "structure_after_r2scan": {"lattice_angstrom": [[9.567, 5.524, 0.0], [-9.567, 5.524, 0.0], [0.0, 0.0, 44.759]], "sites_fractional": [["Ga", 0.0006, 0.5033, 0.6252], ["Ga", 0.1673, 0.838, 0.6257], ["Ga", 0.0015, 0.003, 0.6281], ["Ga", 0.1651, 0.3379, 0.6256], ["Ga", 0.3331, 0.6699, 0.6286], ["Ga", 0.3352, 0.1684, 0.626], ["Ga", 0.4965, 0.5034, 0.6256], ["Ga", 0.6658, 0.8326, 0.6281], ["Ga", 0.4996, 0.0007, 0.6275], ["Ga", 0.6632, 0.3317, 0.6283], ["Ga", 0.8226, 0.6557, 0.6252], ["Ga", 0.8329, 0.1708, 0.6272], ["N", 0.1684, 0.6711, 0.6123], ["N", 0.3354, 0.0021, 0.612], ["N", 0.1675, 0.1694, 0.6128], ["N", 0.3302, 0.5046, 0.6123], ["N", 0.5008, 0.8353, 0.6136], ["N", 0.5005, 0.3359, 0.6124], ["N", 0.6634, 0.6689, 0.6113], ["N", 0.833, 0.0024, 0.614], ["N", 0.6642, 0.1669, 0.6131], ["N", 0.8299, 0.4938, 0.612], ["N", 0.9947, 0.8303, 0.6135], ["N", 0.9977, 0.3349, 0.6117], ["Ga", 0.1677, 0.6674, 0.5689], ["Ga", 0.3343, 0.0004, 0.5686], ["Ga", 0.1667, 0.1669, 0.5691], ["Ga", 0.3329, 0.5011, 0.5689], ["Ga", 0.5002, 0.8335, 0.5696], ["Ga", 0.5006, 0.3338, 0.569], ["Ga", 0.6661, 0.6674, 0.5684], ["Ga", 0.8331, 0.0002, 0.5697], ["Ga", 0.6663, 0.1669, 0.5693], ["Ga", 0.8325, 0.4985, 0.5686], ["Ga", 0.9991, 0.833, 0.5693], ["Ga", 0.9994, 0.3333, 0.5685], ["N", 0.0, 0.5, 0.5545], ["N", 0.1667, 0.8333, 0.5545], ["N", 0.0, 0.0, 0.5545], ["N", 0.1667, 0.3333, 0.5545], ["N", 0.3333, 0.6667, 0.5545], ["N", 0.3333, 0.1667, 0.5545], ["N", 0.5, 0.5, 0.5545], ["N", 0.6667, 0.8333, 0.5545], ["N", 0.5, 0.0, 0.5545], ["N", 0.6667, 0.3333, 0.5545], ["N", 0.8333, 0.6667, 0.5545], ["N", 0.8333, 0.1667, 0.5545], ["Ga", 0.0, 0.5, 0.5108], ["Ga", 0.1667, 0.8333, 0.5108], ["Ga", 0.0, 0.0, 0.5108], ["Ga", 0.1667, 0.3333, 0.5108], ["Ga", 0.3333, 0.6667, 0.5108], ["Ga", 0.3333, 0.1667, 0.5108], ["Ga", 0.5, 0.5, 0.5108], ["Ga", 0.6667, 0.8333, 0.5108], ["Ga", 0.5, 0.0, 0.5108], ["Ga", 0.6667, 0.3333, 0.5108], ["Ga", 0.8333, 0.6667, 0.5108], ["Ga", 0.8333, 0.1667, 0.5108], ["N", 0.1667, 0.6667, 0.4965], ["N", 0.3333, 1.0, 0.4965], ["N", 0.1667, 0.1667, 0.4965], ["N", 0.3333, 0.5, 0.4965], ["N", 0.5, 0.8333, 0.4965], ["N", 0.5, 0.3333, 0.4965], ["N", 0.6667, 0.6667, 0.4965], ["N", 0.8333, 1.0, 0.4965], ["N", 0.6667, 0.1667, 0.4965], ["N", 0.8333, 0.5, 0.4965], ["N", 0.0, 0.8333, 0.4965], ["N", 1.0, 0.3333, 0.4965], ["Ga", 0.1667, 0.6667, 0.4528], ["Ga", 0.3333, 1.0, 0.4528], ["Ga", 0.1667, 0.1667, 0.4528], ["Ga", 0.3333, 0.5, 0.4528], ["Ga", 0.5, 0.8333, 0.4528], ["Ga", 0.5, 0.3333, 0.4528], ["Ga", 0.6667, 0.6667, 0.4528], ["Ga", 0.8333, 1.0, 0.4528], ["Ga", 0.6667, 0.1667, 0.4528], ["Ga", 0.8333, 0.5, 0.4528], ["Ga", 0.0, 0.8333, 0.4528], ["Ga", 1.0, 0.3333, 0.4528], ["N", 0.0, 0.5, 0.4385], ["N", 0.1667, 0.8333, 0.4385], ["N", 0.0, 0.0, 0.4385], ["N", 0.1667, 0.3333, 0.4385], ["N", 0.3333, 0.6667, 0.4385], ["N", 0.3333, 0.1667, 0.4385], ["N", 0.5, 0.5, 0.4385], ["N", 0.6667, 0.8333, 0.4385], ["N", 0.5, 0.0, 0.4385], ["N", 0.6667, 0.3333, 0.4385], ["N", 0.8333, 0.6667, 0.4385], ["N", 0.8333, 0.1667, 0.4385], ["Ga", 0.0, 0.5, 0.3948], ["Ga", 0.1667, 0.8333, 0.3948], ["Ga", 0.0, 0.0, 0.3948], ["Ga", 0.1667, 0.3333, 0.3948], ["Ga", 0.3333, 0.6667, 0.3948], ["Ga", 0.3333, 0.1667, 0.3948], ["Ga", 0.5, 0.5, 0.3948], ["Ga", 0.6667, 0.8333, 0.3948], ["Ga", 0.5, 0.0, 0.3948], ["Ga", 0.6667, 0.3333, 0.3948], ["Ga", 0.8333, 0.6667, 0.3948], ["Ga", 0.8333, 0.1667, 0.3948], ["N", 0.1667, 0.6667, 0.3805], ["N", 0.3333, 1.0, 0.3805], ["N", 0.1667, 0.1667, 0.3805], ["N", 0.3333, 0.5, 0.3805], ["N", 0.5, 0.8333, 0.3805], ["N", 0.5, 0.3333, 0.3805], ["N", 0.6667, 0.6667, 0.3805], ["N", 0.8333, 1.0, 0.3805], ["N", 0.6667, 0.1667, 0.3805], ["N", 0.8333, 0.5, 0.3805], ["N", 0.0, 0.8333, 0.3805], ["N", 1.0, 0.3333, 0.3805], ["H", 0.3333, 1.0, 0.3577], ["H", 0.1667, 0.1667, 0.3577], ["H", 0.3333, 0.5, 0.3577], ["H", 0.5, 0.8333, 0.3577], ["H", 0.6667, 0.6667, 0.3577], ["H", 0.6667, 0.1667, 0.3577], ["H", 0.8333, 0.5, 0.3577], ["H", 0.0, 0.8333, 0.3577], ["H", 1.0, 0.3333, 0.3577], ["Ga", 0.0025, 0.499, 0.0022], ["Ga", 0.1719, 0.8348, 0.0004], ["Ga", 0.0004, 0.9992, 0.0006], ["Ga", 0.1675, 0.332, 0.9975], ["Ga", 0.3348, 0.665, 0.9993], ["Ga", 0.3326, 0.1652, 0.9996], ["Ga", 0.5008, 0.499, 0.9999], ["Ga", 0.6659, 0.8313, 0.0009], ["Ga", 0.5029, 0.9994, 0.9986], ["Ga", 0.6658, 0.3315, 0.0012], ["Ga", 0.8377, 0.6667, 0.9998], ["Ga", 0.8354, 0.1649, 0.0016], ["N", 0.1689, 0.667, 0.015], ["N", 0.3378, 0.0017, 0.0137], ["N", 0.1668, 0.1666, 0.0139], ["N", 0.3331, 0.4958, 0.0136], ["N", 0.5018, 0.8339, 0.0144], ["N", 0.4987, 0.3314, 0.0144], ["N", 0.6698, 0.6659, 0.014], ["N", 0.8335, 0.9974, 0.0148], ["N", 0.6685, 0.1655, 0.0147], ["N", 0.8337, 0.499, 0.0144], ["N", 0.0028, 0.8339, 0.0142], ["N", 0.0027, 0.3318, 0.0143], ["Ga", 0.1677, 0.6672, 0.0581], ["Ga", 0.3345, 0.0006, 0.0576], ["Ga", 0.1669, 0.1674, 0.0575], ["Ga", 0.3329, 0.4991, 0.0573], ["Ga", 0.5, 0.8337, 0.0577], ["Ga", 0.4994, 0.3331, 0.0579], ["Ga", 0.6671, 0.6665, 0.0578], ["Ga", 0.8333, 0.9994, 0.0582], ["Ga", 0.6664, 0.166, 0.058], ["Ga", 0.8332, 0.5, 0.0581], ["Ga", 0.0004, 0.8334, 0.0578], ["Ga", 0.0011, 0.3331, 0.058], ["N", 0.0, 0.5, 0.0723], ["N", 0.1667, 0.8333, 0.0723], ["N", 0.0, 0.0, 0.0723], ["N", 0.1667, 0.3333, 0.0723], ["N", 0.3333, 0.6667, 0.0723], ["N", 0.3333, 0.1667, 0.0723], ["N", 0.5, 0.5, 0.0723], ["N", 0.6667, 0.8333, 0.0723], ["N", 0.5, 0.0, 0.0723], ["N", 0.6667, 0.3333, 0.0723], ["N", 0.8333, 0.6667, 0.0723], ["N", 0.8333, 0.1667, 0.0723], ["Ga", 0.0, 0.5, 0.1161], ["Ga", 0.1667, 0.8333, 0.1161], ["Ga", 0.0, 0.0, 0.1161], ["Ga", 0.1667, 0.3333, 0.1161], ["Ga", 0.3333, 0.6667, 0.1161], ["Ga", 0.3333, 0.1667, 0.1161], ["Ga", 0.5, 0.5, 0.1161], ["Ga", 0.6667, 0.8333, 0.1161], ["Ga", 0.5, 0.0, 0.1161], ["Ga", 0.6667, 0.3333, 0.1161], ["Ga", 0.8333, 0.6667, 0.1161], ["Ga", 0.8333, 0.1667, 0.1161], ["N", 0.1667, 0.6667, 0.1304], ["N", 0.3333, 1.0, 0.1304], ["N", 0.1667, 0.1667, 0.1304], ["N", 0.3333, 0.5, 0.1304], ["N", 0.5, 0.8333, 0.1304], ["N", 0.5, 0.3333, 0.1304], ["N", 0.6667, 0.6667, 0.1304], ["N", 0.8333, 1.0, 0.1304], ["N", 0.6667, 0.1667, 0.1304], ["N", 0.8333, 0.5, 0.1304], ["N", 0.0, 0.8333, 0.1304], ["N", 1.0, 0.3333, 0.1304], ["Ga", 0.1667, 0.6667, 0.1741], ["Ga", 0.3333, 1.0, 0.1741], ["Ga", 0.1667, 0.1667, 0.1741], ["Ga", 0.3333, 0.5, 0.1741], ["Ga", 0.5, 0.8333, 0.1741], ["Ga", 0.5, 0.3333, 0.1741], ["Ga", 0.6667, 0.6667, 0.1741], ["Ga", 0.8333, 1.0, 0.1741], ["Ga", 0.6667, 0.1667, 0.1741], ["Ga", 0.8333, 0.5, 0.1741], ["Ga", 0.0, 0.8333, 0.1741], ["Ga", 1.0, 0.3333, 0.1741], ["N", 0.0, 0.5, 0.1884], ["N", 0.1667, 0.8333, 0.1884], ["N", 0.0, 0.0, 0.1884], ["N", 0.1667, 0.3333, 0.1884], ["N", 0.3333, 0.6667, 0.1884], ["N", 0.3333, 0.1667, 0.1884], ["N", 0.5, 0.5, 0.1884], ["N", 0.6667, 0.8333, 0.1884], ["N", 0.5, 0.0, 0.1884], ["N", 0.6667, 0.3333, 0.1884], ["N", 0.8333, 0.6667, 0.1884], ["N", 0.8333, 0.1667, 0.1884], ["Ga", 0.0, 0.5, 0.2321], ["Ga", 0.1667, 0.8333, 0.2321], ["Ga", 0.0, 0.0, 0.2321], ["Ga", 0.1667, 0.3333, 0.2321], ["Ga", 0.3333, 0.6667, 0.2321], ["Ga", 0.3333, 0.1667, 0.2321], ["Ga", 0.5, 0.5, 0.2321], ["Ga", 0.6667, 0.8333, 0.2321], ["Ga", 0.5, 0.0, 0.2321], ["Ga", 0.6667, 0.3333, 0.2321], ["Ga", 0.8333, 0.6667, 0.2321], ["Ga", 0.8333, 0.1667, 0.2321], ["N", 0.1667, 0.6667, 0.2464], ["N", 0.3333, 1.0, 0.2464], ["N", 0.1667, 0.1667, 0.2464], ["N", 0.3333, 0.5, 0.2464], ["N", 0.5, 0.8333, 0.2464], ["N", 0.5, 0.3333, 0.2464], ["N", 0.6667, 0.6667, 0.2464], ["N", 0.8333, 1.0, 0.2464], ["N", 0.6667, 0.1667, 0.2464], ["N", 0.8333, 0.5, 0.2464], ["N", 0.0, 0.8333, 0.2464], ["N", 1.0, 0.3333, 0.2464], ["H", 0.3333, 1.0, 0.2692], ["H", 0.1667, 0.1667, 0.2692], ["H", 0.3333, 0.5, 0.2692], ["H", 0.5, 0.8333, 0.2692], ["H", 0.6667, 0.6667, 0.2692], ["H", 0.6667, 0.1667, 0.2692], ["H", 0.8333, 0.5, 0.2692], ["H", 0.0, 0.8333, 0.2692], ["H", 1.0, 0.3333, 0.2692], ["O", 0.1741, 0.8926, 0.7843], ["O", 0.6682, 0.5071, 0.9084], ["O", 0.3167, 0.1688, 0.9581], ["O", 0.7214, 0.587, 0.7222], ["Hf", 0.6706, 0.1708, 0.6985], ["Hf", 0.3089, 0.4073, 0.8673], ["O", 0.8548, 0.6683, 0.9575], ["Hf", 0.9948, 0.1808, 0.8645], ["Y", 0.5813, 0.0534, 0.8646], ["O", 0.5371, 0.0303, 0.8147], ["O", 0.2808, 0.423, 0.77], ["Hf", 0.0018, 0.352, 0.6935], ["O", 0.6796, 0.8275, 0.9587], ["O", 0.594, 0.2196, 0.9005], ["O", 0.6475, 0.3067, 0.9604], ["O", 0.0102, 0.0018, 0.669], ["O", 0.0934, 0.8298, 0.841], ["O", 0.7087, 0.9171, 0.7768], ["Y", 0.6513, 0.4995, 0.8186], ["O", 0.6361, 0.3142, 0.6705], ["Y", 0.2072, 0.6764, 0.8685], ["O", 0.5318, 0.5038, 0.9592], ["O", 0.8314, 0.4941, 0.7938], ["Y", 0.8531, 0.8023, 0.6892], ["O", 0.5888, 0.6835, 0.8115], ["O", 0.3378, 0.6988, 0.6699], ["O", 0.1908, 0.8559, 0.667], ["O", 0.0177, 0.5386, 0.8364], ["O", 0.7742, 0.6109, 0.6646], ["Y", 0.7895, 0.4431, 0.8835], ["O", 0.8289, 0.3351, 0.719], ["Hf", 0.068, 0.4043, 0.9273], ["O", 0.1158, 0.9754, 0.9027], ["O", 0.0077, 0.5034, 0.9607], ["Hf", 0.5917, 0.691, 0.8608], ["O", 0.5717, 0.4771, 0.7737], ["O", 0.3643, 0.609, 0.8576], ["O", 0.116, 0.5266, 0.72], ["O", 0.4997, 0.6982, 0.7308], ["O", 0.3326, 0.1513, 0.6672], ["Hf", 0.9641, 0.8351, 0.8748], ["Y", 0.8939, 0.534, 0.7445], ["Y", 0.279, 0.6072, 0.7567], ["O", 0.5016, 0.4677, 0.8542], ["O", 0.7763, 0.6762, 0.8532], ["Y", 0.406, 0.0052, 0.7746], ["O", 0.1482, 0.3184, 0.9557], ["O", 0.9722, 0.9986, 0.8503], ["O", 0.6985, 0.3433, 0.8408], ["O", 0.4116, 0.338, 0.7176], ["O", 0.0238, 0.7357, 0.7183], ["O", 0.3885, 0.8717, 0.8832], ["Hf", 0.5913, 0.4531, 0.6911], ["O", 0.3578, 0.1756, 0.7894], ["O", 0.0919, 0.6153, 0.7738], ["Y", 0.453, 0.8124, 0.9269], ["O", 0.8986, 0.7314, 0.7768], ["O", 0.8434, 0.2069, 0.8501], ["Hf", 0.8635, 0.3527, 0.8176], ["O", 0.3326, 0.8344, 0.7173], ["Y", 0.1845, 0.195, 0.6935], ["Hf", 0.8258, 0.9902, 0.933], ["O", 0.143, 0.3362, 0.6664], ["Hf", 0.0447, 0.8994, 0.751], ["Y", 0.8807, 0.0966, 0.7552], ["Hf", 0.023, 0.6891, 0.8047], ["Hf", 0.3413, 0.0151, 0.6958], ["O", 0.5, 0.1248, 0.7257], ["O", 0.1216, 0.3885, 0.8832], ["Hf", 0.6789, 0.6579, 0.9337], ["O", 0.3928, 0.7959, 0.7839], ["O", 0.8686, 0.8869, 0.7331], ["Hf", 0.5684, 0.86, 0.8071], ["O", 0.6801, 0.0158, 0.9096], ["O", 0.6632, 0.8212, 0.67], ["O", 0.5246, 0.0057, 0.9574], ["O", 0.3051, 0.2926, 0.9036], ["O", 0.9905, 0.147, 0.9089], ["O", 0.8313, 0.2067, 0.668], ["O", 0.993, 0.011, 0.9591], ["Y", 0.6796, 0.7091, 0.7595], ["O", 0.1787, 0.2546, 0.8403], ["Y", 0.4946, 0.3226, 0.9292], ["Hf", 0.6859, 0.1784, 0.9356], ["O", 0.3476, 0.6667, 0.9599], ["Hf", 0.518, 0.8245, 0.6981], ["Y", 0.1526, 0.0545, 0.816], ["O", 0.2047, 0.0335, 0.7231], ["Hf", 0.0333, 0.674, 0.9383], ["O", 0.8229, 0.8346, 0.9073], ["O", 0.1641, 0.6112, 0.9146], ["O", 0.17, 0.8328, 0.9594], ["O", 0.5078, 0.0081, 0.6703], ["O", 0.627, 0.8837, 0.8512], ["O", 0.9729, 0.668, 0.8949], ["Hf", 0.3874, 0.3343, 0.7619], ["O", 0.0236, 0.5232, 0.6663], ["O", 0.0307, 0.2224, 0.7194], ["O", 0.8317, 0.1521, 0.9598], ["O", 0.0447, 0.0527, 0.7763], ["Hf", 0.1591, 0.6898, 0.6923], ["O", 0.8713, 0.3417, 0.914], ["O", 0.4798, 0.4972, 0.6658], ["Hf", 0.1575, 0.1289, 0.9303], ["O", 0.6724, 0.0074, 0.7171], ["O", 0.8764, 0.2545, 0.7833], ["O", 0.5432, 0.6796, 0.9052]]}, "definitions": "The barrier for holes is the channel's valence edge less the insulator's, and that for electrons is the insulator's conduction edge less the channel's. By our own rule, the glass's valence edge passes over one filled level for every 20 anions, which in oxides usually puts it 0.2 to 0.7 eV under the highest, and with nitrogen can put it further. Its conduction edge passes over up to as many empty levels that are spread over fewer than ten atoms.", "run_times": ["r²SCAN and HSE06 on the channel's crystal (4 atoms): 11 s on 16 vCPUs (Intel Xeon).", "melt, quench and vibrations of the glass with PET-MAD, 6 runs (98 atoms): 840 to 2,574 s each on 4 vCPUs (AMD EPYC, Intel Xeon).", "r²SCAN relaxation of the glass in the DFT code, 6 runs (98 atoms): 110 to 1,325 s each on 16 vCPUs (AMD EPYC, Intel Xeon).", "levels of the glass in the DFT code, once with HSE06 and twice with dielectric-dependent PBE0, 6 runs (98 atoms): 412 to 1,794 s each on 16 vCPUs (AMD EPYC, Intel Xeon).", "melt and quench of the insulator on the channel with PET-MAD, 10 runs (275 atoms): 1,444 to 4,737 s each on 16 vCPUs (AMD EPYC).", "r²SCAN relaxation of the stack in the DFT code, 10 runs (365 atoms): 438 to 1,143 s each on 16 vCPUs (AMD EPYC, Intel Xeon)."]}